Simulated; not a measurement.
{"formula": "RuAuZn2", "space_group": "P4/mmm", "property": "plasma frequency and Fermi velocity", "method": {"name": "r²SCAN", "program": "The DFT code and BoltzTraP2 26.3.1", "known_error": "In our tests on 28 metals, its plasma frequencies missed the measured ones by 13% in the median and were mostly too high, most of all in the magnets Fe and FeSn, at 1.7 and 2.6 times the measured."}, "notes": ["BoltzTraP2 interpolated the bands from 324 irreducible k-points. The sums over the Fermi surface are at 300 K, without spin–orbit coupling. The plasma frequency is Drude's, unscreened. All electrons are taken to have one mean free path λ, which isn't calculated. Correlations that make electrons heavier are left out.", "These are the figures of the magnetic order that is given, and can change much with that order."], "caution": "The crystal's structure or ground state is in some doubt; see the notes after the results.", "values": {"plasma_frequency_eV": 5.09, "rms_fermi_velocity_1e5_m_per_s": 5.02, "resistivity_times_mean_free_path_1e-16_ohm_m2": 10.9, "lowest_plasma_frequency_eV": 4.87, "highest_plasma_frequency_eV": 5.2, "resistivity_times_mean_free_path_along_best_axis_1e-16_ohm_m2": 10.0, "resistivity_times_mean_free_path_along_worst_axis_1e-16_ohm_m2": 13.5, "spin_polarisation_of_current_percent": 7}, "structure": {"cell": {"a": 3.125, "c": 5.898}, "sites": [["Ru", "1a", 0, 0, 0], ["Au", "1b", 0, 0, 0.5], ["Zn", "2h", 0.5, 0.5, 0.2291]], "relaxed_in": "r²SCAN", "starting_structure": "a calculated one from the Alexandria database"}, "ground_state": {"method": "r²SCAN", "program": "dft", "energy_above_hull_meV_per_atom": 67, "magnetic_order": "ferromagnetic", "kind_of_order_is_decided_in_this_method": false}, "notes_on_the_results": {"notes": ["The plasma frequency is 5.20 eV in the ab plane and 4.87 along c, with a root mean square of 5.09.", "The resistivity times λ is 10.0 × 10⁻¹⁶ Ω m² in the ab plane and 13.5 along c, with a harmonic mean of 10.9.", "The mean plasma frequency is 3.73 eV for the majority spin and 3.47 eV for the minority spin, which add in squares. In these sums the two spins have 0.21 and 0.35 states per eV and atom, with root-mean-square velocities of 5.98 and 4.33 × 10⁵ m/s. With one relaxation time, the current's spin polarisation is 7%, in favour of the majority spin.", "The remaining notes are on the crystal's structure and ground state.", "Another structure of this formula, one from Alexandria in space group P4/mmm too but with its atoms arranged differently, lies 61 meV per atom below the crystal.", "The magnetic order is undecided, since the lowest states are too close to rank with confidence. DFT often gives a metal weak moments that the real one lacks, so this one's may not be real."]}, "run_times": {"this_property": ["r²SCAN single point with band energies (4 atoms, 3,584 k-points, bands at 126 k-points, spin-polarised): 40 s on 4 vCPUs (Intel Xeon).", "r²SCAN single point with band energies, 2 runs (4 atoms, 3,584 k-points, spin-polarised): 12 s (bands at 324 k-points) and 15 s (bands at 320 k-points) on 16 vCPUs (Intel Xeon).", "BoltzTraP2, band interpolation and Boltzmann transport, 2 runs (4 atoms): 11 s (8 bands, 126 irreducible k-points) and 11 s (9 bands, 324 irreducible k-points) on 4 vCPUs (AMD EPYC).", "Together these used 11 vCPU-minutes."]}}